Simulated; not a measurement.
{"formula": "Ni6GeAs", "space_group": "P4/mmm", "property": "orbital make-up of the electronic states", "method": {"name": "r²SCAN, with Löwdin's projections of the states", "program": "our DFT code", "known_error": "In our tests on 61 crystals, our DFT code and VASP agreed within 0.05 eV on a centre and 1 point on a share nine times in ten, but another choice of orbitals often changes a share by 10 to 60% of itself, and typically moves a centre by 0.1 eV, or by 0.3 for an early metal's d and 0.7 for a metal's p."}, "notes": ["Our DFT code projects the states on free atoms' orbitals, made orthogonal by Löwdin's method, and our own script averages over energy, so counts and shares are approximate.", "A shell's centre is the mean energy of the middle 80% of its filled states, over all its element's atoms, and its marks are the means around their 10% and 90% points. Its count includes its share of the bonds, so a formally empty shell has one too.", "Energies are from the Fermi level, and states are counted down to −12 eV, or −17 for Ge 4s, Ge 4p, As 4s and As 4p. A shell may have gaps between its marks, so its centre is a mean and needn't be a level. Weight in a distant band can pull a mark far out, and the centre too.", "Densities of states are of both spins, and are converged to about 5%, except beside narrow peaks and in dips. Those at the Fermi level are averaged over about 0.1 eV, so beside a steep edge they take in its tail.", "The rest of the states lies in shells that aren't named, such as most elements' outer s, or in no orbital, as between the atoms. Most metals' empty p shells aren't projected on, so their neighbours' counts and shares take in part of that weight."], "values": {"filled_shells": {"Ni 3d": {"electrons_per_atom": 8.9, "centre_eV": -2.18, "lower_mark_eV": -4.2, "upper_mark_eV": -0.8}, "Ge 4s": {"electrons_per_atom": 1.5, "centre_eV": -10.19, "lower_mark_eV": -11.6, "upper_mark_eV": -4.0}, "Ge 4p": {"electrons_per_atom": 3.1, "centre_eV": -5.19, "lower_mark_eV": -7.6, "upper_mark_eV": -2.7}, "As 4s": {"electrons_per_atom": 1.7, "centre_eV": -12.86, "lower_mark_eV": -14.1, "upper_mark_eV": -5.5}, "As 4p": {"electrons_per_atom": 3.7, "centre_eV": -5.96, "lower_mark_eV": -7.9, "upper_mark_eV": -3.1}}, "states_at_the_fermi_level_per_eV_per_atom": 0.56, "mean_states_per_eV_per_atom_in_ranges_from_the_fermi_level": {"−1.5 to 0 eV": 1.66, "−0.3 to 0 eV": 0.53, "0 to 0.3 eV": 0.75, "0 to 1.5 eV": 0.52}, "shares_at_the_fermi_level_percent": {"Ni 3d": 81, "As 4p": 11, "Ge 4p": 4, "As 4s": 1, "the rest": 3}, "states_at_the_fermi_level_per_eV_per_atom_of_its_element": {"Ni 3d": 0.6, "Ge 4s": 0.016, "Ge 4p": 0.18, "As 4s": 0.024, "As 4p": 0.49}}, "structure": {"cell": {"a": 5.01, "c": 3.536}, "sites": [["Ni", "2e", 0, 0.5, 0.5], ["Ni", "4j", 0.2489, 0.2489, 0], ["Ge", "1b", 0, 0, 0.5], ["As", "1d", 0.5, 0.5, 0.5]], "relaxed_in": "r²SCAN", "starting_structure": "a calculated one from the Alexandria database"}, "ground_state": {"method": "r²SCAN", "program": "our DFT code", "energy_above_hull_meV_per_atom": 34, "magnetic_order": "none"}, "notes_on_the_results": {"notes": ["Within 1.5 eV of the Fermi level the density of states, per eV and atom and averaged over about 0.1 eV, is highest (3.81) at −1.40 eV. It stays above half of that from −1.78 to −0.98 eV, which reaches beyond those 1.5 eV. Within 1.5 eV of the Fermi level it is lowest (0.28) at the upper end of that range."]}, "run_times": {"this_property": ["Our DFT code, r²SCAN single point with density of states (8 atoms, 490 k-points, 3,211-point k-mesh for the density of states): 45 s on 4 vCPUs (AMD EPYC)."]}}